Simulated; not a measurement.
{"formula": "CaAg2AlS4", "space_group": "I-42m", "property": "electric field gradients and quadrupole couplings", "method": {"name": "r²SCAN", "program": "dft", "known_error": "In our tests on 74 crystals, 83 quadrupole couplings of various elements lay typically 10% from the measured ones, and within 25% four times in five, though small ones can be far off."}, "notes": ["The gradients are for atoms at rest. Vzz is the tensor's principal value of largest size. A coupling is the size of eQVzz/h, for the isotope's tabulated quadrupole moment Q (Stone, IAEA, INDC(NDS)-0833, 2021)."], "caution": "Some of these results are doubtful; see the notes after them.", "values": {"sites": {"Ag": {"Vzz_1e21_V_per_m2": 11.8, "asymmetry": 0.0}, "Ca": {"Vzz_1e21_V_per_m2": -2.64, "asymmetry": 0.0, "isotope": "43Ca", "quadrupole_coupling_size_MHz": 2.6, "highest_NQR_line_MHz": 0.557}, "Al": {"Vzz_1e21_V_per_m2": -0.08, "asymmetry": 0.0, "Vzz_axis": "along c", "isotope": "27Al", "quadrupole_coupling_size_MHz": 0.298, "highest_NQR_line_MHz": 0.089}, "S": {"Vzz_1e21_V_per_m2": -8.08, "asymmetry": 0.91, "isotope": "33S", "quadrupole_coupling_size_MHz": 13.6, "highest_NQR_line_MHz": 7.66}}}, "structure": {"cell": {"a": 6.838, "c": 7.127}, "sites": [["Ag", "4d", 0, 0.5, 0.25], ["Ca", "2a", 0, 0, 0], ["Al", "2b", 0, 0, 0.5], ["S", "8i", 0.1896, 0.1896, 0.3146]], "relaxed_in": "r²SCAN", "starting_structure": "a calculated one from the Alexandria database"}, "ground_state": {"method": "r²SCAN", "program": "dft", "energy_above_hull_meV_per_atom": 70, "magnetic_order": "none"}, "notes_on_the_results": {"notes": ["By Löwdin's projections, Al's p orbital along the axis of Vzz holds 0.57 electrons, and the two across it 0.56 each on average. These counts move charge from anions to cations, so they compare only between sites with like neighbours, and to about 0.03 electron. In our tests an imbalance of under 0.2 electron followed the gradient poorly.", "At Ag, Ca and S, a coarser mesh of k-points may change the gradient by up to a quarter, or by 0.04 × 10²¹ V/m² where it is small.", "Where the asymmetry is near 1, Vzz's sign and axis say little."]}, "run_times": {"this_property": ["r²SCAN single point with electric field gradients (8 atoms, 2,304 k-points): 15 s on 16 vCPUs (AMD EPYC).", "r²SCAN single point with electric field gradients (8 atoms, 11×11×11 k-mesh): 29 s on 4 vCPUs (AMD EPYC).", "r²SCAN single point (8 atoms, 8×8×8 k-mesh): 20 s on 4 vCPUs (AMD EPYC).", "Together these used 7.3 vCPU-minutes."]}}